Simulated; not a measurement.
{"formula": "CaPtSn2", "space_group": "P2_1/m", "property": "Bader charges", "method": {"name": "r²SCAN, with Bader's analysis of the density", "program": "our DFT code", "known_error": "In our tests on over 100 crystals, our DFT code's and VASP's mean charges of an element differed by 0.01 e in the median, and by about 0.3 e at most, in perchlorates, where our DFT code's match a calculation with all the electrons."}, "notes": ["Sites are numbered by element in the order of the structure's list, and are given only where an element's atoms differ by 0.05 e or more.", "A Bader charge is not an oxidation state: in a salt it's usually smaller, and in an alloy it also counts how the atoms share the space.", "Our own script averages the atoms' charges, and gives any maximum of the density on a bond between two like atoms of a non-metal or metalloid to those atoms.", "Electrons between the atoms, as in an electride, count as an atom's unless the density has a maximum there.", "The values leave out spin–orbit coupling."], "caution": "The crystal's structure or ground state is in some doubt; see the notes after the results.", "structure": {"cell": {"a": 4.514, "b": 4.476, "c": 9.904, "beta": 99.06}, "sites": [["Ca", "2e", 0.1579, 0.25, 0.2296], ["Pt", "2e", 0.3068, 0.25, 0.6539], ["Sn", "2e", 0.3747, 0.25, 0.9211], ["Sn", "2e", 0.7521, 0.25, 0.5003]], "relaxed_in": "r²SCAN", "starting_structure": "a calculated one from the Alexandria database"}, "values": {"mean_charges_e": {"Ca": 1.44, "Pt": -1.54, "Sn": 0.05}, "charges_of_unlike_sites_e": {"Sn1": -0.4, "Sn2": 0.49}, "mean_basin_volumes_Å3": {"Ca": 15.2, "Pt": 28.8, "Sn": 27.4}}, "ground_state": {"method": "r²SCAN", "program": "our DFT code", "energy_above_hull_meV_per_atom": 43, "magnetic_order": "none"}, "notes_on_the_results": {"notes": ["The remaining notes are on the crystal's structure and ground state.", "Another structure of this formula, one built by analogy with a form of CaPdSn₂, in space group Cmcm, lies 36 meV per atom below the crystal."]}, "run_times": {"this_property": ["Our DFT code, r²SCAN single point with Bader charges (8 atoms, 432 k-points): 18 s on 16 vCPUs (Intel Xeon)."]}}